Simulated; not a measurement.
{"formula": "YPd2CuAl4", "space_group": "R-3m", "property": "electric field gradients and quadrupole couplings", "method": {"name": "r²SCAN", "program": "dft", "known_error": "In our tests on 74 crystals, 83 quadrupole couplings of various elements lay typically 10% from the measured ones, and within 25% four times in five, though small ones can be far off."}, "notes": ["The gradients are for atoms at rest. Vzz is the tensor's principal value of largest size. A coupling is the size of eQVzz/h, for the isotope's tabulated quadrupole moment Q (Stone, IAEA, INDC(NDS)-0833, 2021). A site's number counts its element's sites in the structure's order."], "caution": "Some of these results are doubtful; see the notes after them.", "structure": {"cell": {"a": 4.227, "c": 25.934}, "sites": [["Y", "3a", 0, 0, 0], ["Pd", "6c", 0, 0, 0.2375], ["Cu", "3b", 0, 0, 0.5], ["Al", "6c", 0, 0, 0.1329], ["Al", "6c", 0, 0, 0.4047]], "relaxed_in": "r²SCAN", "starting_structure": "a calculated one from the Alexandria database"}, "values": {"sites": {"Y": {"Vzz_1e21_V_per_m2": 0.45, "asymmetry": 0.0}, "Pd": {"Vzz_1e21_V_per_m2": null}, "Cu": {"Vzz_1e21_V_per_m2": -0.95, "asymmetry": 0.0, "Vzz_axis": "along c (towards a neighbouring Al)", "isotope": "63Cu", "quadrupole_coupling_size_MHz": 5.08, "highest_NQR_line_MHz": 2.54}, "Al1": {"Vzz_1e21_V_per_m2": 0.78, "asymmetry": 0.0, "isotope": "27Al", "quadrupole_coupling_size_MHz": 2.78, "highest_NQR_line_MHz": 0.834}, "Al2": {"Vzz_1e21_V_per_m2": 0.31, "asymmetry": 0.0, "isotope": "27Al", "quadrupole_coupling_size_MHz": 1.1, "highest_NQR_line_MHz": 0.329}}}, "ground_state": {"method": "r²SCAN", "program": "dft", "energy_above_hull_meV_per_atom": 115, "magnetic_order": "none"}, "notes_on_the_results": {"notes": ["In 10²¹ V/m², Vzz comes out as −0.15 (asymmetry 0.00) at Pd. That isn't given as a value, since it changes much with the k-points.", "By Löwdin's projections, Cu's d orbitals hold 9.73 electrons, and dxy + dx²−y² − (dxz + dyz)/2 − dz² is 0.00, with z along the axis of Vzz. These counts move charge from anions to cations, so they compare only between sites with like neighbours, and to about 0.03 electron. A positive imbalance makes Vzz more positive, but uneven p orbitals, which aren't counted, often outweigh it.", "At Y, Al1 and Al2, a coarser mesh of k-points may change the gradient by up to a quarter, or by 0.04 × 10²¹ V/m² where it is small."]}, "run_times": {"this_property": ["r²SCAN single point with electric field gradients (8 atoms, 3,200 k-points): 12 s on 16 vCPUs (AMD EPYC).", "r²SCAN single point with electric field gradients (8 atoms, 1,350 k-points): 17 s on 4 vCPUs (AMD EPYC).", "r²SCAN single point (8 atoms, 722 k-points): 14 s on 4 vCPUs (AMD EPYC).", "Together these used 5.3 vCPU-minutes."]}}